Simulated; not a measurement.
{"formula": "HoNiSb", "space_group": "F-43m", "property": "the band gap in LAK, TASK, mTASK or HLE17, semilocal stand-ins for a hybrid", "method": {"name": "a meta-GGA made for gaps, starting from the crystal as relaxed in r²SCAN", "program": "VASP 6.6.1", "settings": {"functional": "LAK"}, "run_in": "LAK", "in_general": "Each meta-GGA is self-consistent on the ground state's structure and magnetic order, without spin–orbit coupling. In our tests against measured gaps, mean errors for s–p semiconductors and wide-gap insulators were: TASK +0.1 and −0.5 eV, mTASK +0.4 and +0.5, LAK −0.2 and −2.4, HLE17 −0.3 and −1.7, and r²SCAN −0.6 and −2.5. All were low for oxides with empty d shells, and TASK averaged −0.7 in oxides and fluorides. VASP gives the levels, and our own scripts find the band edges. Any check in GPAW calls Libxc through a wrapper of our own for LAK and HLE17, and makes some of its PAW files afresh.", "caveats": ["Our PAW files hold the 4f electrons of Ho in the core, as those of a trivalent ion, so its 4f moments and levels are left out unless a method treats that shell by name."]}, "values": {"band_gap_in_LAK_in_eV": 0.55, "excess_of_the_least_direct_gap_over_the_band_gap_in_LAK_in_eV": 0.84}, "structure": {"cell": {"a": 6.286}, "sites": [["Ho", "4a", 0, 0, 0], ["Ni", "4c", 0.25, 0.25, 0.25], ["Sb", "4b", 0.5, 0.5, 0.5]], "relaxed_in": "r²SCAN", "starting_structure": "a measured one from the Crystallography Open Database"}, "notes_on_the_results": {"notes": ["Band gap in LAK, by VASP, on the structure that r²SCAN gave: 0.55 eV, indirect, from Γ to X. The least direct gap is 1.39 eV, at a point near k = (0.17, 0.06, 0). Here k is in the reciprocal axes of the conventional cell.", "Band gap in r²SCAN itself, by our DFT code in the ground state: 0.40 eV, indirect, from Γ to X."]}, "run_times": {"this_calculation": ["VASP, LAK ground state and band-edge search (3 atoms, 7×7×7 k-mesh): 56 s on 16 vCPUs (Intel Xeon)."]}}